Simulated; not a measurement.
{"formula": "SrAuGa2Al", "space_group": "Imm2", "property": "relaxed structure and formation energy", "method": {"name": "r²SCAN", "program": "our DFT code", "known_error": "On alloys and other crystals with few anions or none in our tests, it missed measured formation enthalpies by 0.05 eV per atom and volumes by 1.5% on average. Its competing phases and elements may have used any of our builds. Put on one zero, their energies agreed within 0.13 meV per atom in nine of ten, but about one magnetic run in fifty ended in another state."}, "notes": ["A learned potential took the relaxation's first steps, and DFT finished it. No distortion of lower symmetry was looked for, except any that an order of spins or orbitals brings, so the crystal may be unstable against one.", "The values with spin–orbit coupling rest on a further run, with no atom moved. All the others leave it out. In our tests on six compounds, our DFT code and VASP differed by 0.01 eV per atom on average in the coupling's effect on the formation energy.", "The hull is built from a list of measured and predicted phases of these elements, in the same method. Most of those were relaxed by a learned potential and then loosely by DFT, which in a few left the potential's cell as it was.", "In our tests the cohesive energies of 22 transition metals missed by 0.4 eV per atom on average, and a compound carries its elements' errors in proportion.", "The states at the Fermi level are averaged over about 0.1 eV.", "A label such as Ga1 counts that element's sites, in the structure's order.", "The formation energy is relative to fcc Sr (ferromagnetic in r²SCAN, unlike the real metal; the moments lower that metal by about 8 meV per Sr atom), fcc Au, α-Ga and fcc Al.", "Our list of phases has no other structure of this formula, so none was compared."], "values": {"formation_energy_eV_per_atom": -0.597, "energy_above_hull_meV_per_atom": 0, "cohesive_energy_eV_per_atom": 3.49, "band_gap_eV": 0.0, "states_at_fermi_level_per_eV_per_atom": 0.32, "unenhanced_sommerfeld_coefficient_mJ_per_K2_per_mol_of_atoms": 0.74, "density_g_per_cm3": 7.14, "volume_Å3_per_atom": 20.96, "magnetic_order": "none", "formation_energy_with_spin_orbit_eV_per_atom": -0.611, "band_gap_with_spin_orbit_eV": 0.0, "states_at_fermi_level_with_spin_orbit_per_eV_per_atom": 0.32, "dimensions_of_bonding": 3, "is_polar": true, "nearest_neighbours_Å": {"Au–Al": 2.59, "Au–Ga": 2.61, "Ga–Ga": 2.63, "Sr–Ga": 3.29}, "neighbours": {"Sr": "8 Ga (4 at 3.29, 2 at 3.52 and 2 at 3.58 Å), 4 Au at 3.34 Å and 4 Al (2 at 3.53 and 2 at 3.57 Å)", "Au": "2 Al at 2.59 Å, 3 Ga (1 at 2.61 and 2 at 2.64 Å) and 4 Sr at 3.34 Å", "Ga1": "1 Au at 2.61 Å, 2 Ga at 2.63 Å, 2 Al at 2.68 Å and 4 Sr at 3.29 Å", "Ga2": "2 Ga at 2.63 Å, 2 Au at 2.64 Å, 4 Al at 3.05 Å and 4 Sr (2 at 3.52 and 2 at 3.58 Å) [distorted cuboctahedron]", "Al": "2 Au at 2.59 Å, 6 Ga (2 at 2.68 and 4 at 3.05 Å) and 4 Sr (2 at 3.53 and 2 at 3.57 Å) [distorted cuboctahedron]"}, "lowest_mixture_of_other_formulas": [{"formula": "Sr4Au9Al13", "space_group": "P-6m2", "share_of_atoms": 0.4, "formation_energy_eV_per_atom": -0.638, "structure_is_by_analogy": true}, {"formula": "SrAuGa3", "space_group": "Cmcm", "share_of_atoms": 0.308, "formation_energy_eV_per_atom": -0.593, "structure_is_by_analogy": true}, {"formula": "SrGa4", "space_group": "I4/mmm", "share_of_atoms": 0.154, "formation_energy_eV_per_atom": -0.479, "structure_is_from": "the Materials Project"}, {"formula": "SrGa2", "space_group": "P6/mmm", "share_of_atoms": 0.139, "formation_energy_eV_per_atom": -0.602, "structure_is_from": "the Materials Project"}], "energy_above_that_mixture_meV_per_atom": -3}, "structure": {"cell": {"a": 4.279, "b": 4.341, "c": 11.285}, "sites": [["Sr", "2a", 0, 0, 0], ["Au", "2a", 0, 0, 0.3784], ["Ga", "2a", 0, 0, 0.6099], ["Ga", "2b", 0, 0.5, 0.2459], ["Al", "2b", 0, 0.5, 0.7489]], "relaxed_in": "r²SCAN", "before_relaxation": {"source": "a calculated one from the Alexandria database", "space_group": "Imm2", "cell": {"a": 4.319, "b": 4.423, "c": 11.307}, "sites": [["Sr", "2a", 0, 0, 0], ["Au", "2a", 0, 0, 0.3763], ["Ga", "2a", 0, 0, 0.6083], ["Ga", "2b", 0, 0.5, 0.2456], ["Al", "2b", 0, 0.5, 0.7459]]}}, "notes_on_the_results": {"notes": ["The relaxed crystal is itself among the listed phases, one from Alexandria.", "No moments survive from a start with parallel spins."]}, "run_times": {"relaxation_and_ground_state": ["The learned potential PET-MAD, first guess at the structure, which DFT may not use (5 atoms): 15 s on 4 vCPUs (AMD EPYC).", "Our DFT code, r²SCAN single point, 4 runs (5 atoms): from 8 s (288 k-points, light settings) to 14 s (864 k-points) on 4 vCPUs (AMD EPYC), summing to 45 s.", "Our DFT code, r²SCAN relaxation (5 atoms, 432 k-points, 7 steps): 24 s on 4 vCPUs (AMD EPYC).", "Our DFT code, r²SCAN relaxation (5 atoms, 864 k-points, 6 steps): 14 s on 16 vCPUs (AMD EPYC).", "Our DFT code, r²SCAN single point with band energies (5 atoms, 480 k-points, bands at 327 k-points): 25 s on 4 vCPUs (AMD EPYC).", "Our DFT code, r²SCAN single point with density of states (5 atoms, 243 k-points, 1,944-point k-mesh for the density of states): 17 s on 4 vCPUs (AMD EPYC).", "Our DFT code, r²SCAN+SOC single point with density of states (5 atoms, 243 k-points, 1,944-point k-mesh for the density of states): 21 s on 16 vCPUs (AMD EPYC).", "Together these used 18 vCPU-minutes."]}}